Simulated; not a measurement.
{"formula": "Ba2Cu2SeSF2", "space_group": "P4mm", "property": "relaxed structure and formation energy", "method": {"name": "r²SCAN", "program": "dft", "known_error": "On compounds other than oxides and halides in our tests, it missed measured formation enthalpies by 0.06 eV per atom and volumes by 1.6% on average. Its competing phases and elements may have used any of our builds. Put on one zero, their energies agreed within 0.13 meV per atom in nine of ten, but about one magnetic run in fifty ended in another state."}, "notes": ["A learned potential took the relaxation's first steps, and DFT finished it. No distortion of lower symmetry was looked for, except any that an order of spins or orbitals brings, so the crystal may be unstable against one.", "The hull is built from a list of measured and predicted phases of these elements, in the same method. Most of those were relaxed by a learned potential and then loosely by DFT, which in a few left the potential's cell as it was.", "In our tests the cohesive energies of 22 transition metals missed by 0.4 eV per atom on average, and a compound carries its elements' errors in proportion.", "A label such as Ba1 counts that element's sites, in the structure's order.", "Our list of phases has no other structure of this formula, so none was compared.", "r²SCAN puts Cu's and Ag's filled d levels too high, so such a compound's gap is typically 0.6 to 1.1 eV too narrow, and can close."], "structure": {"cell": {"a": 4.154, "c": 9.145}, "sites": [["Ba", "1a", 0, 0, 0], ["Ba", "1b", 0.5, 0.5, 0.3496], ["Cu", "2c", 0.5, 0, 0.6883], ["Se", "1a", 0, 0, 0.5295], ["S", "1b", 0.5, 0.5, 0.8239], ["F", "2c", 0.5, 0, 0.1744]], "relaxed_in": "r²SCAN", "before_relaxation": {"source": "a calculated one from the Open Quantum Materials Database", "space_group": "P4mm", "cell": {"a": 4.141, "c": 9.08}, "sites": [["Ba", "1a", 0, 0, 0], ["Ba", "1b", 0.5, 0.5, 0.354], ["Cu", "2c", 0.5, 0, 0.6885], ["Se", "1a", 0, 0, 0.528], ["S", "1b", 0.5, 0.5, 0.8268], ["F", "2c", 0.5, 0, 0.1767]]}}, "values": {"formation_energy_eV_per_atom": -2.264, "energy_above_hull_meV_per_atom": 3, "cohesive_energy_eV_per_atom": 4.65, "band_gap_eV": 1.79, "gap_is_direct": true, "least_direct_gap_eV": 1.79, "density_g_per_cm3": 5.8, "volume_Å3_per_atom": 19.72, "magnetic_order": "none", "dimensions_of_bonding": 3, "is_polar": true, "nearest_neighbours_Å": {"Cu–S": 2.42, "Cu–Se": 2.53, "Ba–F": 2.62}, "neighbours": {"Ba1": "4 F at 2.62 Å and 4 S at 3.35 Å", "Ba2": "4 F at 2.62 Å and 4 Se at 3.37 Å [BaF₄Se₄ square antiprism]", "Cu": "2 S at 2.42 Å, 2 Se at 2.53 Å and 4 Cu at 2.94 Å [CuS₂Se₂ tetrahedron, angles 107 to 118°]", "Se": "4 Cu at 2.53 Å and 4 Ba at 3.37 Å", "S": "4 Cu at 2.42 Å and 4 Ba at 3.35 Å", "F": "4 Ba at 2.62 Å"}, "shortest_distances_of_other_pairs_Å": {"Ba–Cu": 3.53}, "lowest_mixture_of_other_formulas": [{"formula": "BaCuSF", "space_group": "P4/nmm", "share_of_atoms": 0.5, "formation_energy_eV_per_atom": -2.282, "structure_is_from": "the Materials Project"}, {"formula": "BaCuSeF", "space_group": "P4/nmm", "share_of_atoms": 0.5, "formation_energy_eV_per_atom": -2.252, "structure_is_from": "the Materials Project"}], "energy_above_that_mixture_meV_per_atom": 3}, "notes_on_the_results": {"notes": ["Through its 4 S and 4 F, Ba1 shares faces with 4 Ba, edges with 4 Ba and 4 Cu, and corners with 4 Ba and 8 Cu. Through its 4 Se and 4 F, Ba2 shares faces with 4 Ba, edges with 4 Ba and 4 Cu, and corners with 4 Ba and 8 Cu. Through its 2 Se and 2 S, Cu shares edges with 4 Ba and 4 Cu, and corners with 8 Ba and 4 Cu (Cu–Se/S–Cu 110 to 118°).", "The formation energy is relative to bcc Ba, fcc Cu, trigonal Se, orthorhombic S₈ and F₂ molecules.", "No moments survive from a start with parallel spins.", "The band gap is direct, at Γ."]}, "run_times": {"relaxation_and_ground_state": ["The learned potential PET-MAD, first guess at the structure, which DFT may not use (8 atoms): 13 s on 4 vCPUs (AMD EPYC).", "r²SCAN single point, 2 runs (8 atoms): 12 s (64 k-points, spin-polarised) and 16 s (256 k-points) on 4 vCPUs (AMD EPYC).", "r²SCAN relaxation (8 atoms, 64 k-points, 5 steps): 13 s on 4 vCPUs (AMD EPYC).", "r²SCAN single point with band energies, 6 runs (8 atoms, 64 k-points): from 9 s (bands at 6 k-points) to 20 s (bands at 55 k-points) on 4 vCPUs (AMD EPYC), summing to 70 s.", "Together these used 8.3 vCPU-minutes."]}}